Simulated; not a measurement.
{"defect": "Ge in place of Hf", "place": "0.5 Å into the monoclinic HfO₂ from interface 2, monoclinic HfO₂(001) over amorphous SiO₂", "stack": "monoclinic HfO₂(001) on amorphous SiO₂", "series": ["an impurity on one Hf site of monoclinic HfO₂ (at atom Hf4) in a stack of monoclinic HfO₂(001) on amorphous SiO₂, by its element"], "model": "The clean cell has 267 atoms and is 11.5 × 11.6 Å in the plane. It repeats 13 Å of monoclinic HfO₂ and 14 Å of amorphous SiO₂, with no vacuum. The periodic stack has 13 Å of monoclinic HfO₂(001), at its own lattice, and 14 Å of amorphous SiO₂, with two abrupt interfaces and no hydrogen. The glass was melted and quenched between the crystal's faces, with springs to keep the crystal whole, on the learned potential NEP89, and then annealed on the learned potential PET-MAD, while a restraint kept the layers from polarising along the normal. This one was chosen from 8 that r²SCAN relaxed, by their energies, gaps, built-in fields and odd coordinations. r²SCAN aged it by keeping whichever of 377 local disturbances lowered it, and relaxed its atoms and its period. It is one model of many possible local structures.", "method": "Plane-wave PAW DFT in our DFT code, with waves that fade out about a cutoff of 510 eV and end at 561, the one k-point (¼, ¼, ¼) and 0.01 eV of Gaussian smearing. The meta-GGA r²SCAN and the screened hybrid HSE06 each relaxed all the atoms, at a fixed lattice. The learned potential PET-MAD, which knows no charge, relaxed 48 starts near this site and proposed 17 forms. Rough neutral single points, and then the relaxed states' orbitals, suggested which charges could be stable with the Fermi level between about -0.6 and 6.9 eV on HSE06's scale below. No charge past ±4 was tried, nor past ±2 in a cell that differs from the clean one only by an O atom or an added H. r²SCAN relaxed the likeliest forms, and some that were built by rule, with the charge +4, +3, +2, +1, 0, −1 or −2. In each charge that it held, it also relaxed any new form among the lowest two that another learned potential found from those forms and 32 or more distortions. That search had two rounds, whose starts and forms are counted together, repeats included. The second had more and other distortions, and handed up to twice as many forms to r²SCAN. HSE06 relaxed the lowest of them and further starts, with the charge +2, +1, 0, −1 or −2. Each charge's lowest state was then solved again, in every functional, with a free spin and a search for lower electronic states. A charge counts only if it stays at the defect. Its periodic images are removed by this study's own solution of Komsa and Pasquarello's model, with a Gaussian charge and a fitted dipole between layers of calculated permittivity, lined up at the far atoms. As a check, HSE06 relaxed each state again in a cell of twice the area, without that search. A layer's band edges are calculated apart, in the same functional on a k-mesh, and lined up by the potential at its inner atoms. They are the bulk material's, and lack a thin layer's confinement, though a monolayer's are those of the lone sheet. A crystal's have r²SCAN's shift from spin–orbit coupling, which nothing else has, and a glass's lie in the tails of its bands. No energy has vibrations or temperature.", "known_errors": "Against 10 measured levels of dangling bonds at Si and SiC under SiO₂, HSE06 was 0.58 eV off on average (28% of the gap). That failed our check, as it did no better between like cases than predicting no change. On Si its +1/0 levels were on average 0.31 eV too low (28%), and its 0/−1 levels 0.13 eV too high (12%). On SiC those of a C adatom over a second-layer C, which may not be the measured centre, were 2.01 eV too high (62%). Against 46 measured levels of main-group defects in bulk crystals, placed in the middle of such stacks' channels, HSE06 gave a value for 43, and was 0.13 eV off on average (7% of the gap). That missed our marks, but beat predicting no change between like cases. Against 24 measured levels of transition metals placed likewise, HSE06 was 0.18 eV off on average (13% of the gap). That passed our check. Against 9 measured levels in insulators, which are less surely assigned, HSE06 gave a value for 7, and was 0.54 eV off on average (8% of the insulator's calculated gap), mostly too low. That missed our marks, but beat predicting no change between like cases. Against 36 measured valence offsets at insulators, HSE06 was 0.73 eV off on average (36% of their size), mostly too low. That missed our marks, but beat predicting no change between like cases. HSE06's isotropic hyperfine couplings were a median of 22% from 9 measured ones. That missed our marks, but beat predicting no change between like cases. This stack's HSE06 barrier for holes from monoclinic HfO₂ into amorphous SiO₂, as a mean over its interfaces, is 0.44 eV (43%) under the median of 2 laboratories' measurements. A 4×4 k-mesh moved r²SCAN's formation energies of seven defects by up to 0.03 eV (about 1%) in a stack on Si that is 12 Å wide, and a Si vacancy's by 0.18 eV (about 5%) in one of 11 Å. The search for forms had one round unless the method says two, and it can miss a lower one, above all in a glass. After one round, a harder search put some charge over 0.1 eV lower in r²SCAN in 18 of 70 random defects, by 0.55 eV on average (19% of those formation energies) and up to 1.3. After two, a third round did so in 8 of 50 others, by 0.47 eV on average (23% of those formation energies) and up to 1.0. A state with fewer than two unpaired electrons had our DFT code's light search for lower electronic states, and its standard one lowered none of 180 such states. In 139 defects, VASP's r²SCAN levels on the same structures differed by 0.02 eV on average (0.8% of the first layer's HSE06 gap).", "notes": ["In HSE06 these atoms have left their sites in the clean stack, by up to 1.6 Å: in charge +1, Ge268. The energies and levels of such a charge include that rearrangement.", "In HSE06's charge +2 the stack's own anions have bonded to each other (O120–O209), which takes two holes. A level that makes such a bond may be the stack's own, and the search reaches it beside only some defects."], "conventions": "Edges, levels and orbitals count from each functional's own valence edge of monoclinic HfO₂, where that layer comes nearest to the defect. A formation energy has the Fermi level there, and exchanges atoms with Ge and hcp Hf. A solid element has its r²SCAN structure, a dense k-mesh, and no spin unless it's Cr, Mn, Fe, Co or Ni. A hybrid's energy for a metal is a doubtful zero, as the program often warned there of an unstable state, and its search lowered Co and Ni by 0.1 to 0.3 eV an atom. Atoms keep their numbers in the clean stack. The near atoms' places count from the defect's centre, with z across the layers. Each is at its periodic image nearest that, so a bond may cross the cell's edge. An IAO charge is an atom's charge in our DFT code's intrinsic atomic orbitals. A distortion includes any shift of whole layers against each other, which so small a cell can exaggerate.", "the_site_in_the_clean_stack_in_HSE06": {"atoms": [{"atom": "Hf4", "bonds_angstrom": ["O 1.932", "O 1.947", "O 2.048", "O 2.155", "O 2.272", "O 2.478", "O 2.699"], "iao_charge": 1.6}]}, "band_edges_eV": {"HSE06": {"monoclinic HfO₂": {"valence": 0.0, "conduction": 5.68}, "amorphous SiO₂": {"valence": -0.61, "conduction": 6.86}}, "HISS": {"monoclinic HfO₂": {"valence": 0.0, "conduction": 6.51}, "amorphous SiO₂": {"valence": -0.67, "conduction": 7.87}}, "TASK": {"monoclinic HfO₂": {"valence": 0.0, "conduction": 5.51}, "amorphous SiO₂": {"valence": -0.54, "conduction": 7.95}}, "r²SCAN": {"monoclinic HfO₂": {"valence": 0.0, "conduction": 4.58}, "amorphous SiO₂": {"valence": -0.5, "conduction": 5.86}}, "G₀W₀ from HSE06, in the bulk crystal, on HSE06's scale, with no like correction to the defect's levels": {"known_error": "G₀W₀'s edges aren't shown to be better than the hybrids'. It has no vertex terms or vibrations, its gap of Si is 1.41 eV, or 26% over the 1.12 measured at room temperature, and a start from r²SCAN made seven crystals' gaps 6 to 15% narrower.", "monoclinic HfO₂": {"valence": -0.84, "conduction": 5.76}}}, "lowest held charges as the Fermi level rises through the gap of monoclinic HfO₂": {"HSE06": ["+2", "0", "−2"], "HISS": ["+2", "0", "−2"], "TASK": ["+2", "0", "−2"], "r²SCAN": ["+2", "0", "−2"]}, "charge_transition_levels": [{"charges": "+2/+1", "eV": {"HSE06": 1.78, "HISS": 2.37, "TASK": 0.75, "r²SCAN": 0.75}, "against monoclinic HfO₂": {"in the gap": ["HSE06", "HISS", "TASK", "r²SCAN"]}, "in_HSE06": {"both_charges_can_be_the_lowest": false, "mass_weighted_distortion_angstrom_root_u": 12.5, "note": "The two charges differ in their bonds, so the distortion and any relaxation energy include that rebonding, which may have a barrier.", "from the edges of monoclinic HfO₂, eV": {"over_valence": 1.78, "under_conduction": 3.9}, "from the edges of amorphous SiO₂, eV": {"over_valence": 2.4, "under_conduction": 5.08}, "eV in a cell of twice the area": 1.87}}, {"charges": "+2/0", "eV": {"HSE06": 1.21, "HISS": 1.73, "TASK": 0.35, "r²SCAN": 0.39}, "against monoclinic HfO₂": {"in the gap": ["HSE06", "HISS", "TASK", "r²SCAN"]}, "in_HSE06": {"both_charges_can_be_the_lowest": true, "mass_weighted_distortion_angstrom_root_u": 9.1, "note": "The two charges differ in their bonds, so the distortion and any relaxation energy include that rebonding, which may have a barrier.", "from the edges of monoclinic HfO₂, eV": {"over_valence": 1.21, "under_conduction": 4.47}, "from the edges of amorphous SiO₂, eV": {"over_valence": 1.82, "under_conduction": 5.65}, "eV in a cell of twice the area": 1.26}}, {"charges": "+1/0", "eV": {"HSE06": 0.64, "HISS": 1.1, "TASK": -0.04, "r²SCAN": 0.04}, "against monoclinic HfO₂": {"in the gap": ["HSE06", "HISS", "r²SCAN"], "under the valence edge": ["TASK"]}, "in_HSE06": {"both_charges_can_be_the_lowest": false, "mass_weighted_distortion_angstrom_root_u": 11.4, "note": "The two charges differ in their bonds, so the distortion and any relaxation energy include that rebonding, which may have a barrier.", "from the edges of monoclinic HfO₂, eV": {"over_valence": 0.64, "under_conduction": 5.05}, "from the edges of amorphous SiO₂, eV": {"over_valence": 1.25, "under_conduction": 6.22}, "at the fixed atoms of charge +1": {"vertical_level_eV": 2.52, "relaxation_energy_eV": 1.88}, "eV in a cell of twice the area": 0.64}}, {"charges": "0/−1", "eV": {"HSE06": 4.58, "HISS": 5.33, "TASK": 4.39, "r²SCAN": 3.67}, "against monoclinic HfO₂": {"in the gap": ["HSE06", "HISS", "TASK", "r²SCAN"]}, "in_HSE06": {"both_charges_can_be_the_lowest": false, "mass_weighted_distortion_angstrom_root_u": 5.2, "from the edges of monoclinic HfO₂, eV": {"over_valence": 4.58, "under_conduction": 1.1}, "from the edges of amorphous SiO₂, eV": {"over_valence": 5.19, "under_conduction": 2.28}, "at the fixed atoms of charge −1": {"vertical_level_eV": 2.6, "relaxation_energy_eV": 1.98}, "eV in a cell of twice the area": 4.55}}, {"charges": "0/−2", "eV": {"HSE06": 4.17, "HISS": 4.88, "TASK": 4.01, "r²SCAN": 3.35}, "against monoclinic HfO₂": {"in the gap": ["HSE06", "HISS", "TASK", "r²SCAN"]}, "in_HSE06": {"both_charges_can_be_the_lowest": true, "mass_weighted_distortion_angstrom_root_u": 10.7, "note": "The two charges differ in their bonds, so the distortion and any relaxation energy include that rebonding, which may have a barrier.", "from the edges of monoclinic HfO₂, eV": {"over_valence": 4.17, "under_conduction": 1.51}, "from the edges of amorphous SiO₂, eV": {"over_valence": 4.78, "under_conduction": 2.69}, "eV in a cell of twice the area": 4.1}}, {"charges": "−1/−2", "eV": {"HSE06": 3.77, "HISS": 4.44, "TASK": 3.64, "r²SCAN": 3.03}, "against monoclinic HfO₂": {"in the gap": ["HSE06", "HISS", "TASK", "r²SCAN"]}, "in_HSE06": {"both_charges_can_be_the_lowest": false, "mass_weighted_distortion_angstrom_root_u": 8.4, "note": "The two charges differ in their bonds, so the distortion and any relaxation energy include that rebonding, which may have a barrier.", "from the edges of monoclinic HfO₂, eV": {"over_valence": 3.77, "under_conduction": 1.91}, "from the edges of amorphous SiO₂, eV": {"over_valence": 4.38, "under_conduction": 3.09}, "at the fixed atoms of charge −1": {"vertical_level_eV": 5.83, "relaxation_energy_eV": 2.06}, "at the fixed atoms of charge −2": {"vertical_level_eV": 1.58, "relaxation_energy_eV": 2.18}, "eV in a cell of twice the area": 3.66}}], "U = E(q+1) + E(q−1) − 2E(q), in eV, by q": {"+1": {"HSE06": -1.15, "HISS": -1.27, "TASK": -0.79, "r²SCAN": -0.71}, "0": {"HSE06": 3.94, "HISS": 4.23, "TASK": 4.43, "r²SCAN": 3.64}, "−1": {"HSE06": -0.81, "HISS": -0.89, "TASK": -0.75, "r²SCAN": -0.64}}, "charge_states": [{"charge": "+2", "formation_energy_eV": {"HSE06": 3.63, "HISS": 2.93, "r²SCAN": 5.45}, "in_HSE06": {"net_spin_moment_mu_B": 0, "atoms": [{"atom": "Ge268", "bonds_angstrom": {"O203": 1.709, "O131": 1.718, "O126": 1.744, "O209": 1.866}, "bond_angles_degrees": [96.7, 102.0, 108.4, 114.3, 115.9, 117.3], "iao_charge": 1.65}, {"atom": "Si180", "bonds_angstrom": {"O137": 1.586, "O144": 1.611, "O217": 1.641, "O139": 1.719}, "bond_angles_degrees": [99.6, 99.7, 111.2, 111.6, 113.3, 119.1], "iao_charge": 1.76, "iao_charge_in_the_clean_stack": 1.75}, {"atom": "O209", "bonds_angstrom": {"O120": 1.429, "Ge268": 1.866, "Hf9": 2.351}, "bond_angles_degrees": [67.2, 117.0, 175.4], "iao_charge": -0.42, "iao_charge_in_the_clean_stack": -0.84}], "new_bonds_angstrom": {"O120–O209": 1.43, "O126–Ge268": 1.74, "O131–Ge268": 1.72, "O139–Si180": 1.72, "O203–Ge268": 1.71, "O209–Ge268": 1.87}, "broken_bonds_angstrom": {"Si180–O209": 3.16}, "largest_move_of_a_host_atom_angstrom": {"within 5 Å": 1.26, "beyond": 0.29}, "included_correction_for_periodic_images_eV": 0.21, "near_atoms_angstrom": {"Ge268": [0.21, -0.16, 0.13], "O203": [-0.39, -0.2, -1.47], "O209": [-0.59, 1.46, 0.61], "O131": [1.87, 0.27, 0.07], "O126": [-0.14, -1.55, 1.11], "O120": [-0.61, 1.78, 2.01], "O137": [-2.85, -0.03, -0.43], "Si188": [-0.62, -1.39, -2.54], "O101": [-2.28, -0.34, 2.39], "O134": [0.27, -2.65, -2.03], "O143": [2.32, -2.49, -0.2], "Hf7": [2.98, 1.41, 1.19], "O99": [1.95, 0.99, 2.91], "Hf8": [0.89, -3.43, 0.88], "Si180": [-3.23, 1.35, -1.1], "O144": [-2.54, 1.77, -2.49], "Hf9": [-1.55, 3.56, 1.05], "O217": [-3.18, 2.57, -0.01], "O139": [-4.94, 1.15, -1.22]}}, "change of HSE06's formation energy in a cell of twice the area, eV": -0.08, "higher_forms_without_the_electronic_search": {"r²SCAN": [{"eV_higher": 0.37, "net_spin_moment_mu_B": 0, "new_bonds_angstrom": {"O120–O209": 1.48, "O126–Ge268": 1.77, "O131–Ge268": 1.71, "O139–Si180": 1.74, "O143–Ge268": 1.87, "O203–Ge268": 1.72}, "broken_bonds_angstrom": {"Si180–O209": 3.23}}, {"eV_higher": 0.63, "net_spin_moment_mu_B": 0, "new_bonds_angstrom": {"O120–O209": 1.46, "O126–Ge268": 1.75, "O131–Ge268": 1.72, "O139–Si180": 1.72, "O203–Ge268": 1.72, "O209–Ge268": 1.85}, "broken_bonds_angstrom": {"Hf20–O120": 3.52, "Si180–O209": 3.35}}, {"eV_higher": 0.71, "net_spin_moment_mu_B": 0, "new_bonds_angstrom": {"O120–O209": 1.51, "O120–Ge268": 1.86, "O126–Ge268": 1.76, "O131–Ge268": 1.73, "O139–Si180": 1.73, "O203–Ge268": 1.72}, "broken_bonds_angstrom": {"Hf13–O120": 2.97, "Hf20–O120": 3.13, "Si180–O209": 3.32}}]}}, {"charge": "+1", "formation_energy_eV": {"HSE06": 5.42, "HISS": 5.3, "r²SCAN": 6.2}, "in_HSE06": {"net_spin_moment_mu_B": 1, "atoms": [{"atom": "Ge268", "bonds_angstrom": {"O131": 1.697, "O203": 1.722, "O126": 1.76, "O143": 1.829}, "bond_angles_degrees": [91.9, 97.5, 108.0, 110.0, 122.4, 127.2], "iao_charge": 1.62}, {"atom": "O209", "bonds_angstrom": {"Si180": 1.703, "Hf9": 2.195}, "bond_angles_degrees": [98.2], "iao_charge": -0.51, "iao_charge_in_the_clean_stack": -0.84}], "new_bonds_angstrom": {"O126–Ge268": 1.76, "O131–Ge268": 1.7, "O143–Ge268": 1.83, "O203–Ge268": 1.72}, "largest_move_of_a_host_atom_angstrom": {"within 5 Å": 0.39, "beyond": 0.21}, "hirshfeld_spins": {"O209": 0.69, "O120": 0.19}, "hyperfine_couplings_MHz": [{"atom": "O209", "isotope": "O-17", "isotropic": -46.6, "principal_values": [-280.2, 69.2, 71.2]}, {"atom": "O120", "isotope": "O-17", "isotropic": -57.9, "principal_values": [-124.9, -24.6, -24.2]}, {"atom": "Si180", "isotope": "Si-29", "isotropic": 23.9, "principal_values": [22.3, 24.4, 25.1]}, {"atom": "O144", "isotope": "O-17", "isotropic": -10.4, "principal_values": [-22.0, -4.6, -4.5]}], "localised_orbitals": [{"eV": 1.87, "spin": "down", "filling": 0.0, "share_on_the_near_atoms": 0.67, "largest_shares": {"O209": 0.65, "O120": 0.17}}], "included_correction_for_periodic_images_eV": 0.07, "near_atoms_angstrom": {"Ge268": [0.74, -0.82, -0.17], "O203": [-0.32, -0.44, -1.47], "O131": [1.84, 0.47, 0.0], "O126": [-0.14, -1.64, 1.11], "O209": [-0.86, 2.0, -0.26], "O137": [-2.8, 0.08, -0.41], "O120": [-0.71, 1.92, 2.11], "O143": [1.98, -2.16, -0.27], "Si180": [-2.39, 1.54, -0.85], "Si188": [-0.71, -1.45, -2.66], "O101": [-2.28, -0.33, 2.41], "Hf7": [2.97, 1.48, 1.22], "O134": [0.15, -2.77, -2.29], "O99": [1.94, 1.0, 2.92], "Hf8": [0.75, -3.55, 0.97], "O144": [-2.29, 1.88, -2.43], "Hf9": [-1.51, 3.56, 1.13]}}, "change of HSE06's formation energy in a cell of twice the area, eV": 0.01, "higher_forms_without_the_electronic_search": {"HSE06": [{"eV_higher": 0.07, "net_spin_moment_mu_B": 1, "new_bonds_angstrom": {"O126–Ge268": 1.78, "O131–Ge268": 1.73, "O139–Si180": 1.72, "O203–Ge268": 1.72, "O209–Ge268": 1.81}, "broken_bonds_angstrom": {"Si180–O209": 2.91}}], "r²SCAN": [{"eV_higher": 0.04, "net_spin_moment_mu_B": 1, "new_bonds_angstrom": {"O126–Ge268": 1.78, "O131–Ge268": 1.72, "O203–Ge268": 1.73, "O209–Ge268": 1.85}}, {"eV_higher": 0.13, "net_spin_moment_mu_B": 1, "new_bonds_angstrom": {"O126–Ge268": 1.79, "O131–Ge268": 1.74, "O139–Si180": 1.73, "O203–Ge268": 1.72, "O209–Ge268": 1.81}, "broken_bonds_angstrom": {"Si180–O209": 2.89}}]}}, {"charge": "0", "formation_energy_eV": {"HSE06": 6.05, "HISS": 6.4, "r²SCAN": 6.24}, "in_HSE06": {"net_spin_moment_mu_B": 0, "atoms": [{"atom": "Ge268", "bonds_angstrom": {"O131": 1.716, "O203": 1.723, "O126": 1.783, "O209": 1.84}, "bond_angles_degrees": [88.8, 104.6, 108.6, 109.5, 110.5, 132.5], "iao_charge": 1.64}], "new_bonds_angstrom": {"O126–Ge268": 1.78, "O131–Ge268": 1.72, "O203–Ge268": 1.72, "O209–Ge268": 1.84}, "largest_move_of_a_host_atom_angstrom": {"within 5 Å": 0.56, "beyond": 0.16}, "included_correction_for_periodic_images_eV": 0.0, "near_atoms_angstrom": {"Ge268": [0.0, 0.0, 0.0], "O131": [1.65, 0.47, 0.09], "O203": [-0.43, -0.37, -1.63], "O126": [-0.24, -1.44, 1.02], "O209": [-0.92, 1.58, -0.16], "Si180": [-2.42, 1.44, -0.88], "O137": [-2.92, -0.02, -0.48], "O120": [-0.66, 1.95, 2.28], "Si188": [-0.72, -1.52, -2.68], "O143": [2.25, -2.4, -0.23], "O101": [-2.32, -0.3, 2.39], "Hf7": [2.93, 1.44, 1.2], "Hf8": [0.83, -3.35, 0.84], "O134": [0.19, -2.78, -2.22], "O99": [1.97, 1.03, 2.97], "O144": [-2.34, 1.85, -2.45], "Hf9": [-1.49, 3.46, 1.13]}}, "change of HSE06's formation energy in a cell of twice the area, eV": 0.02, "higher_forms_without_the_electronic_search": {"r²SCAN": [{"eV_higher": 0.36, "net_spin_moment_mu_B": 0, "new_bonds_angstrom": {"Hf2–O230": 2.68, "O126–Ge268": 1.77, "O131–Ge268": 1.7, "O143–Ge268": 1.84, "O203–Ge268": 1.72}}, {"eV_higher": 0.9, "net_spin_moment_mu_B": 0, "new_bonds_angstrom": {"O120–Ge268": 1.84, "O126–Ge268": 1.79, "O131–Ge268": 1.72, "Si180–O203": 1.63, "O209–Ge268": 1.86}, "broken_bonds_angstrom": {"Si180–O217": 2.8}}, {"eV_higher": 1.26, "net_spin_moment_mu_B": 0, "new_bonds_angstrom": {"Hf2–O131": 2.15, "Hf7–O209": 2.09, "O126–Ge268": 1.77, "O131–Ge268": 1.82, "O139–Si180": 1.72, "O203–Ge268": 1.73, "O209–Ge268": 1.73}, "broken_bonds_angstrom": {"Hf9–O209": 3.34, "Si180–O209": 4.33}}]}}, {"charge": "−1", "formation_energy_eV": {"HSE06": 10.63, "HISS": 11.73, "r²SCAN": 9.91}, "in_HSE06": {"net_spin_moment_mu_B": 1, "atoms": [{"atom": "Ge268", "bonds_angstrom": {"O203": 1.774, "O131": 1.786, "O126": 1.949, "O209": 2.208}, "bond_angles_degrees": [81.6, 99.9, 103.9, 104.0, 105.8, 148.2], "iao_charge": 1.21}], "new_bonds_angstrom": {"O126–Ge268": 1.95, "O131–Ge268": 1.79, "O203–Ge268": 1.77, "O209–Ge268": 2.21}, "largest_move_of_a_host_atom_angstrom": {"within 5 Å": 0.26, "beyond": 0.1}, "hirshfeld_spins": {"Ge268": 0.46, "O126": 0.12, "O209": 0.1, "O131": 0.08}, "hyperfine_couplings_MHz": [{"atom": "Ge268", "isotope": "Ge-73", "isotropic": -996.5, "principal_values": [-1027.5, -981.9, -980.1]}, {"atom": "O126", "isotope": "O-17", "isotropic": -132.9, "principal_values": [-173.4, -112.9, -112.5]}, {"atom": "O209", "isotope": "O-17", "isotropic": -86.6, "principal_values": [-119.9, -70.1, -69.8]}, {"atom": "O131", "isotope": "O-17", "isotropic": -59.8, "principal_values": [-87.6, -46.1, -45.7]}], "localised_orbitals": [{"eV": 3.24, "spin": "up", "filling": 1.0, "share_on_the_near_atoms": 0.93, "largest_shares": {"Ge268": 0.42, "O126": 0.13, "O209": 0.12, "O131": 0.09}}, {"eV": 5.38, "spin": "down", "filling": 0.0, "share_on_the_near_atoms": 0.89, "largest_shares": {"Ge268": 0.4, "O126": 0.11, "O209": 0.09, "O131": 0.08}}], "included_correction_for_periodic_images_eV": 0.07, "near_atoms_angstrom": {"Ge268": [-0.04, 0.04, 0.27], "O203": [-0.41, -0.34, -1.42], "O131": [1.72, 0.34, 0.13], "O126": [-0.22, -1.66, 1.19], "O209": [-0.95, 1.97, -0.31], "O137": [-2.87, 0.1, -0.42], "Si188": [-0.67, -1.43, -2.53], "Si180": [-2.42, 1.57, -0.89], "O120": [-0.66, 1.96, 2.26], "O101": [-2.29, -0.31, 2.4], "O143": [2.31, -2.48, -0.21], "Hf7": [2.94, 1.4, 1.18], "O134": [0.25, -2.71, -2.16], "Hf8": [0.86, -3.39, 0.88], "O99": [1.98, 1.0, 2.97], "Hf9": [-1.48, 3.48, 1.08], "O144": [-2.45, 1.85, -2.49]}}, "change of HSE06's formation energy in a cell of twice the area, eV": -0.01, "higher_forms_without_the_electronic_search": {"r²SCAN": [{"eV_higher": 0.57, "net_spin_moment_mu_B": 1, "new_bonds_angstrom": {"Hf2–O131": 2.33, "O126–Ge268": 1.92, "O131–Ge268": 1.96, "O143–Ge268": 1.96, "O203–Ge268": 1.77}}, {"eV_higher": 0.74, "net_spin_moment_mu_B": 1, "new_bonds_angstrom": {"O120–Ge268": 2.0, "O126–Ge268": 1.96, "O131–Ge268": 1.75, "Si180–O203": 1.65, "O209–Ge268": 2.2}, "broken_bonds_angstrom": {"Si180–O217": 2.78}}, {"eV_higher": 1.32, "net_spin_moment_mu_B": 1, "new_bonds_angstrom": {"O126–Ge268": 1.78, "O131–Ge268": 1.7, "O143–Ge268": 1.81, "O203–Ge268": 1.73}}]}}, {"charge": "−2", "formation_energy_eV": {"HSE06": 14.4, "HISS": 16.16, "r²SCAN": 12.94}, "in_HSE06": {"net_spin_moment_mu_B": 0, "atoms": [{"atom": "Ge268", "bonds_angstrom": {"O203": 1.79, "O126": 1.97}, "bond_angles_degrees": [96.7], "iao_charge": 0.91}], "new_bonds_angstrom": {"Hf2–O131": 2.04, "O126–Ge268": 1.97, "O203–Ge268": 1.79}, "largest_move_of_a_host_atom_angstrom": {"within 5 Å": 1.46, "beyond": 0.23}, "localised_orbitals": [{"eV": 2.15, "spin": "both", "filling": 1.0, "share_on_the_near_atoms": 0.91, "largest_shares": {"Ge268": 0.36, "O131": 0.15, "O126": 0.13, "O209": 0.1}}], "included_correction_for_periodic_images_eV": 0.26, "near_atoms_angstrom": {"Ge268": [0.22, 0.02, 0.35], "O203": [-0.33, -0.41, -1.3], "O126": [-0.28, -1.68, 1.21], "O209": [-0.98, 2.0, -0.29], "O131": [2.87, -0.15, -0.03], "O137": [-2.87, 0.1, -0.39], "Si188": [-0.61, -1.44, -2.46], "Si180": [-2.42, 1.57, -0.87], "O120": [-0.7, 1.96, 2.26], "O101": [-2.29, -0.29, 2.41], "O143": [2.2, -2.66, -0.23], "Hf7": [3.03, 1.31, 1.2], "O134": [0.32, -2.73, -2.2], "Hf8": [0.78, -3.44, 0.87], "O99": [1.95, 0.96, 2.95], "Hf9": [-1.5, 3.47, 1.07], "O144": [-2.47, 1.84, -2.48]}}, "change of HSE06's formation energy in a cell of twice the area, eV": -0.12, "higher_forms_without_the_electronic_search": {"HSE06": [{"eV_higher": 0.08, "net_spin_moment_mu_B": 0, "new_bonds_angstrom": {"Hf2–O131": 2.01, "O126–Ge268": 1.91, "O143–Ge268": 2.06, "O203–Ge268": 1.79}}], "r²SCAN": [{"eV_higher": 0.07, "net_spin_moment_mu_B": 0, "new_bonds_angstrom": {"Hf2–O131": 2.02, "O126–Ge268": 1.91, "O143–Ge268": 2.08, "O203–Ge268": 1.8}}, {"eV_higher": 0.45, "net_spin_moment_mu_B": 0, "new_bonds_angstrom": {"Hf2–O131": 2.27, "O126–Ge268": 1.87, "O131–Ge268": 1.95, "Si180–O203": 1.68}, "broken_bonds_angstrom": {"Si180–O217": 2.81}}, {"eV_higher": 3.01, "net_spin_moment_mu_B": 0, "new_bonds_angstrom": {"O126–Ge268": 1.78, "O131–Ge268": 1.7, "O143–Ge268": 1.8, "O203–Ge268": 1.74}}]}}], "to_add_to_HSE06's_formation_energies_eV": {"with Hf from monoclinic HfO₂ that is in equilibrium with the element O": -10.91}, "charges_tried_and_not_held": {"r²SCAN": {"+4": "the charge or a change of bonds went elsewhere in the stack", "+3": "a hole lay in the stack's own filled states, wholly or in part"}}, "agreement_of_the_functionals": {"formation_energies_of_one_sign": "5 of 5"}, "run_times": ["r²SCAN relaxation in our DFT code (267 atoms): 128 s on 16 vCPUs (AMD EPYC).", "search of the defect's forms with the learned potential PET-MAD, 2 runs (267 atoms): 191 to 311 s each on 16 vCPUs (AMD EPYC, Intel Xeon).", "r²SCAN single point with a search for lower states in our DFT code (267 atoms): 174 s on 32 vCPUs (AMD EPYC).", "r²SCAN rough single points on the proposed forms in our DFT code, 5 runs (267 atoms): 97 to 516 s each on 16 vCPUs (AMD EPYC 9755, Intel Xeon 6975P-C, Intel Xeon Platinum 8259CL).", "r²SCAN relaxation in our DFT code, 36 runs (267 atoms): 13 to 41 s each on one H100.", "relaxations with a learned potential, and not DFT, 9 runs (267 atoms): 9 to 20 s each on one shared H100.", "r²SCAN single point with a search for lower states in our DFT code, 5 runs (267 atoms): 18 to 30 s each on one H100.", "HSE06 relaxation in our DFT code (267 atoms): 445 s on 32 vCPUs (AMD EPYC).", "HSE06 single point with a search for lower states in our DFT code (267 atoms): 61 s on one H200.", "HSE06 relaxation in our DFT code, 13 runs (267 to 534 atoms): 22 to 161 s each on one H100.", "HSE06 single point with a search for lower states in our DFT code, 10 runs (267 atoms): 58 to 232 s each on one H100.", "HISS single point with a search for lower states in our DFT code, 5 runs (267 atoms): 83 to 107 s each on one H100.", "HISS single point with a search for lower states in our DFT code (267 atoms): 89 s on one H200.", "TASK single point with a search for lower states in our DFT code, 5 runs (267 atoms): 19 to 37 s each on one H100.", "TASK single point with a search for lower states in our DFT code (267 atoms): 20 s on one H200."]}